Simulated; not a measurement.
{"step": "Al(CH3CH(CH2)CH3)(Me-amd)* → Al(Me-amd)* + CH3CH(CH2)CH3*", "abbreviations": {"CH3CH(CH2)CH3": "isobutyl, C4H9", "Me-amd": "N,N'-dimethylacetamidinate, C4H9N2"}, "face": "η₂-CuAl(001)", "about": "Part of a network of reactions for the thermal atomic layer deposition of CuAl on itself. The slab was cut from the crystal at rev-vdW-DF2's lattice (a = 12.064, b = 4.085, c = 6.914 Å), and is 11.3 Å thick, with its lowest 70% of atoms held and Al and Cu outermost. That cell is monoclinic, with β = 124.9°. In rev-vdW-DF2 it had the lowest surface energy of 43 endings of 6 low-index faces that aren't polar, each in its smallest cell, at chemical potentials midway between those of the film's equilibria with its two neighbouring solids. In rev-vdW-DF2's tests of this slab with Cl, CO and an adatom, a finer k-mesh than the energies' moved an energy of adsorption by up to 0.02 eV (1.6%), a wider cell (where the site was the same) by 0.01 eV (1.1%), and more held layers by 0.05 eV (3.6%), where the percentages are of those energies' mean size. The film is taken to be this form of the crystal, though it may grow in another, or be amorphous.", "method": "Plane-wave PAW DFT in our DFT code. rev-vdW-DF2 made the structures and vibrations, from starts that learned potentials proposed, and r²SCAN+rVV10, optB88-vdW and RPBE are single points on those structures. optB88-vdW is close kin to rev-vdW-DF2, so their agreement shows little, and RPBE has no dispersion, so it binds large fragments too weakly. A star marks what is adsorbed. Each fragment is alone in its cell on a clean face, where a film that grows is crowded and rough. Energies are electronic, with no zero-point energy unless they say so. The slab is Al72Cu66, with its lowest 96 atoms held, in a cell of 1.48 nm² by 30 Å, with a dipole correction. Its k-mesh is 2×2 shifted for structures and 3×3 shifted for energies, which are extrapolated from a Gaussian smearing of 0.2 eV. Each energy had a search for lower electronic states. rev-vdW-DF2's also tested for a magnet, and the other methods have spin only where it found one. Wavenumbers are with the slab held still, so by the reduced mass the stretch of a bond to one of its atoms is too low, by up to about half where that atom is much the lighter. Reactants and products are each at their lowest found, and apart, from runs that aren't among those timed here. Atoms count as bonded within 1.22 times the sum of their covalent radii plus 0.1 Å, and hollows of different stacking aren't told apart.", "search": "The learned potential PET-MAD began 18 scans and 40 guesses with the bonds half made, and refined the lowest, which it also tried at 24 other places. Another learned potential climbed from 32 copies of the lowest tops. DFT tried 3 of the lowest paths, and a lower one may exist. Moves between sites and conformers are taken to be faster than the step. One calculator jumped between all these structures, which is the likely cause of any warning on its trajectory's energy.", "known_errors": ["Against 15 barriers of small molecules on Ru, Rh, Ir and NiAl, derived from measurements (three are those of functionals that match molecular beams, one of them RPBE), the mean absolute error was 0.41 eV (46% of the mean size) in rev-vdW-DF2, 0.50 (55%) in r²SCAN+rVV10, 0.35 (39%) in optB88-vdW and 0.16 (18%) in RPBE. On average rev-vdW-DF2 put the 7 from the gas 0.56 eV (77%) too low, the 5 splittings on the surface 0.29 eV (31%) too low and the 3 recombinations 0.28 eV (22%) too high. In rev-vdW-DF2, 29 differences between them of over 0.2 eV (0.87 on average) were 58% off, and 86% had the right sign. So rev-vdW-DF2 missed our pass mark (0.2 eV and 25%, with differences under 50% off and 85% right in sign). RPBE met it. Trends between faces are barely tested. No measured case had a halogen, a precursor or a large ligand, or was on Mo or a silicide.", "In all 26 whole reactions that were checked against tabulated enthalpies (of metal halides, carbonyls and RuO₄), all four methods put the way from the gaseous precursor to the film too far uphill, by a mean 1.6 to 1.9 eV a molecule (47% to 57% of the mean size). Their spread doesn't show this error, and how it's shared among the steps is unknown.", "A random 162 steps were searched again on PET-MAD alone, about three times as hard and from another seed. In rev-vdW-DF2 its top was over 0.1 eV lower (about 14% of a typical barrier) in 24, and that much higher in 11. Only 10 of the lower ones were converged saddles that lead to the products, and those were at most 0.5 eV lower.", "As a test of the program alone, VASP made r²SCAN+rVV10 single points on the same structures for 1099 steps of smaller fragments without spin. Its barriers differed from our DFT code's by a mean 0.004 eV (0.6% of their mean size), and by at most 0.03."], "outcome": "The top is a saddle that was converged on DFT's forces, with a negative curvature along its mode. DFT relaxations from its two sides gave the structures before and after it. Those could stop at 0.05 eV/Å, so either may be a shelf and no true minimum.", "top_above_the_reactants_eV": {"rev-vdW-DF2": 1.62, "r²SCAN+rVV10": 1.68, "optB88-vdW": 1.72, "RPBE": 0.93, "range": "0.79 eV, 53% of their mean size (0.10 eV without RPBE)"}, "reaction_energy_eV": {"rev-vdW-DF2": 0.6, "r²SCAN+rVV10": 0.82, "optB88-vdW": 0.6, "RPBE": 0.73, "range": "0.22 eV, 32% of their mean size (0.22 eV without RPBE)", "signs": "agree"}, "rates": {"about": "By transition-state theory, at kT/h over the highest in free energy of the top and the two sides, with no tunnelling, diffusion or count of equivalent paths. Where two fragments meet, a constant is per site, and is to be multiplied by both coverages. The adsorbate's atoms vibrate harmonically on a rigid slab, with imaginary modes and those under 50 cm⁻¹ raised to that, which understates the entropy of what is loosely bound.", "°C": [200, 300, 400], "forward": {"rev-vdW-DF2_zero_point_change_to_the_top_eV": -0.05, "rev-vdW-DF2_prefactor_over_the_top_at_300_°C_per_s": "1.4e+16", "log10_rate_constant_per_s": {"rev-vdW-DF2": [-0.8, 2.3, 4.4], "r²SCAN+rVV10": [-1.4, 1.8, 4.0], "optB88-vdW": [-1.8, 1.5, 3.7], "RPBE": [6.0, 7.3, 8.3], "range": [7.8, 5.8, 4.6], "range_without_RPBE": [1.0, 0.8, 0.7]}}, "backward": {"rev-vdW-DF2_zero_point_change_to_the_top_eV": 0.0, "rev-vdW-DF2_prefactor_over_the_top_at_300_°C_per_s": "7.4e+15", "log10_rate_constant_per_s": {"rev-vdW-DF2": [4.9, 6.9, 8.3], "r²SCAN+rVV10": [6.6, 8.3, 9.5], "optB88-vdW": [3.9, 6.1, 7.6], "RPBE": [13.0, 13.1, 13.1], "range": [9.1, 7.0, 5.5], "range_without_RPBE": [2.7, 2.2, 1.9]}}}, "in_rev-vdW-DF2": {"apart": {"Al(CH3CH(CH2)CH3)(Me-amd)*": "Al to 2 Al and 1 Cu; N to 1 Al (×2); C to 1 Al", "Al(Me-amd)*": "Al to 2 Al and 1 Cu; N to 1 Al (×2); C to 1 Al", "CH3CH(CH2)CH3*": "C to 1 Al"}, "along_the_path": {"before": {"eV_against_the_top_on_the_structures_mesh": -0.16, "parting_Al1–C2_Å": 2.16, "bonded": "Al to 2 Al and 1 Cu; C to 1 Al"}, "top": {"eV_against_the_top_on_the_structures_mesh": 0.0, "parting_Al1–C2_Å": 3.07, "bonded": "Al to 1 Al and 1 Cu; C to 1 Al"}, "after": {"eV_against_the_top_on_the_structures_mesh": -0.31, "parting_Al1–C2_Å": 4.28, "bonded": "Al to 2 Al and 1 Cu; C to 1 Al"}}, "at_the_top": {"bonds_to_the_slab_Å": {"Al1–Cu(s)": [2.25], "Al1–Al(s)": [3.12], "C2–Al(s)": [2.04]}, "own_bonds_Å": {"C2–C5": 1.54, "C5–C7": 1.53, "C5–C11": 1.53, "Al1–N19": 1.93, "C15–N19": 1.45, "Al1–C20": 2.35, "N19–C20": 1.34, "C20–C21": 1.49, "Al1–N25": 1.93, "C20–N25": 1.34, "N25–C26": 1.45}, "bader_charge_e": 0.17, "bader_charges_e": {"Al1": 1.81, "C2": -0.62, "C5": 0.08, "C7": 0.02, "C11": 0.01, "C15": 0.36, "N19": -1.37, "C20": 0.98, "C21": 0.01, "N25": -1.38, "C26": 0.37}, "work_function_eV": {"clean": 4.1, "with_it": 2.85}, "d_band_centre_of_the_bonded_atoms_when_clean_eV": -3.42, "largest_move_of_a_slab_atom_Å": 0.37, "wavenumbers_cm-1": "42i 30 35 39 50 50 59 74 79 91 104 121 124 143 148 177 189 238 243 255 272 297 312 361 395 509 534 552 580 582 588 798 803 891 929 935 938 992 1010 1032 1062 1087 1106 1127 1136 1140 1150 1188 1254 1271 1276 1337 1344 1347 1361 1385 1402 1420 1425 1426 1430 1438 1441 1442 1447 1448 1449 1493 1510 2742 2828 2902 2902 2905 2910 2915 2949 2953 2958 2959 2975 2986 2989 2998 3009 3012 3060", "structure_Å": "Al1 0.00 0.00 2.13; C2 -2.97 0.80 2.24; H3 -3.50 -0.17 2.15; H4 -2.17 0.61 3.00; C5 -3.90 1.86 2.83; H6 -4.50 2.30 1.99; C7 -4.90 1.27 3.83; H8 -5.57 2.04 4.23; H9 -4.36 0.80 4.67; H10 -5.52 0.50 3.35; C11 -3.10 3.01 3.45; H12 -2.54 2.64 4.33; H13 -2.37 3.42 2.73; H14 -3.75 3.83 3.78; C15 0.88 2.63 3.77; H16 0.28 3.08 4.57; H17 0.72 3.22 2.86; H18 1.95 2.72 4.04; N19 0.50 1.26 3.50; C20 0.46 0.28 4.41; C21 0.81 0.47 5.85; H22 1.78 1.00 5.95; H23 0.05 1.10 6.34; H24 0.87 -0.48 6.39; N25 0.07 -0.87 3.84; C26 -0.07 -2.14 4.52; H27 -0.28 -2.91 3.76; H28 -0.90 -2.14 5.24; H29 0.85 -2.44 5.04; Cu(s) -0.17 -0.30 -0.10; Al(s) -2.29 1.16 0.34"}}, "notes": ["Whatever has over nine atoms other than H is in a wider cell than the rest. Each energy is taken against its own cell's clean slab."], "run_times": ["a search for a fragment's poses with the learned potential PET-MAD (167 atoms): 1,518 s on 16 vCPUs (AMD EPYC).", "a search for a step's saddles with the learned potential PET-MAD (167 atoms): 4,321 s on 16 vCPUs (Intel Xeon).", "rev-vdW-DF2 search for a saddle and its ends in our DFT code, with the learned potential PET-MAD choosing the steps (167 atoms): 2,076 s on 16 vCPUs (AMD EPYC).", "rev-vdW-DF2 relaxation of a slab in our DFT code (138 atoms): 83 s on 16 vCPUs (AMD EPYC).", "rev-vdW-DF2 single point on a slab in our DFT code, with a search for lower electronic states, 2 runs (138 atoms): 58 to 892 s each on 16 vCPUs (AMD EPYC, Intel Xeon).", "r²SCAN+rVV10 single point on a slab in our DFT code, with a search for lower electronic states, 2 runs (138 to 167 atoms): 311 to 444 s each on 16 vCPUs (AMD EPYC).", "optB88-vdW single point on a slab in our DFT code, with a search for lower electronic states, 2 runs (138 to 167 atoms): 106 to 238 s each on 16 vCPUs (AMD EPYC, Intel Xeon).", "RPBE single point on a slab in our DFT code, with a search for lower electronic states, 2 runs (138 to 167 atoms): 166 to 375 s each on 16 vCPUs (Intel Xeon).", "searches for saddles and their ends with a learned potential, and not DFT (167 atoms): 42 s on one shared H100.", "a run of our DFT code that needed more memory (167 atoms): 1,142 s on 16 vCPUs (AMD EPYC).", "rev-vdW-DF2 single point on a slab in our DFT code, with a search for lower electronic states (167 atoms): 297 s on 32 vCPUs (AMD EPYC).", "rev-vdW-DF2 force constants of an adsorbate by finite differences in our DFT code, 5 runs (167 atoms): 1,290 to 1,655 s each on 16 vCPUs (AMD EPYC, Intel Xeon)."]}